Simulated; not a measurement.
{"series": "Knocking atoms off bare Ge(100), with buckled dimers (p(2×2)), along the normal", "what_changes": "the kicked atoms", "about": "These values are gathered from the members' own records, and the series may have further members that aren't given here. A pair of members is compared in the methods that have both. The methods disagree on it if two put it in opposite orders, each by more than any stated margin, and it's otherwise too close to tell if one is within that margin. Signs are counted likewise. A percentage is null where the mean size is within the margin. Agreement between methods doesn't show that they're right.", "quantities": [{"quantity": "the least kick that takes it off, in eV", "methods_and_checks": ["Molecular dynamics in r²SCAN in VASP, on few k-points, with each threshold found to within 3%. Where surfaces are compared, each has one site, chosen for its few bonds to the host, and beside a foreign atom if any is. It needn't be the easiest site. A group's atoms all get the same velocity, and the threshold for a recoil of just one of them could be quite different. A sample was searched again in other functionals. Three thresholds in r²SCAN were checked against electron-beam damage. A threshold's largest part is the energy to free an atom, which was checked by 24 elements' cohesive energies, without zero-point or spin–orbit terms. In r²SCAN those are a mean of 0.36 eV (6%) off, and the differences between elements 0.51 eV (25%), of which 94% have the right sign. The three thresholds meet the marks that were set beforehand, but those differences miss theirs, of 20%, so a comparison between elemental solids is rough."], "members": [{"member": "Ge from atom 43, with 4 bonds to Ge", "note": "It probably has to squeeze past another atom.", "r²SCAN": 8.82}, {"member": "Ge from atom 49, with 3 bonds to Ge", "note": "After a weaker kick it comes back while moving fast sideways, and might then bounce off.", "r²SCAN": 6.54}]}, {"quantity": "the frozen removal energy, in eV", "methods_and_checks": ["In VASP, on few k-points. The energy to take the kicked atoms far away with every atom frozen, theirs and the slab's, as single points on the r²SCAN structure. The slab and the free atoms are each neutral, and each the lowest that a few starting spins led to. The other methods start from r²SCAN's electronic states, and only rVV10 has long-range dispersion. Nothing relaxes, so it's more than a desorption energy. It can't be measured."], "members": [{"member": "Ge from atom 43, with 4 bonds to Ge", "r²SCAN": 6.61, "r²SCAN+rVV10": 6.79, "PBEsol": 6.66, "RPBE": 5.5, "HSE06": 6.75}, {"member": "Ge from atom 49, with 3 bonds to Ge", "r²SCAN": 5.15, "r²SCAN+rVV10": 5.29, "PBEsol": 5.23, "RPBE": 4.39, "HSE06": 5.24}], "agreement": {"margin": 0.1, "all methods": {"on_each_member's_sign": {"agree": 2, "disagree": 0}, "on_each_pair's_order": {"agree": 1, "disagree": 0}}, "r²SCAN+rVV10 against r²SCAN": {"on_each_member's_sign": {"agree": 2, "disagree": 0}, "on_each_pair's_order": {"agree": 1, "disagree": 0}, "mean_difference": 0.16, "mean_absolute_difference_as_percent_of_the_mean_size": 2.7, "mean_absolute_difference_in_changes_between_members_as_percent_of_their_mean_size": 2.7}, "PBEsol against r²SCAN": {"on_each_member's_sign": {"agree": 2, "disagree": 0}, "on_each_pair's_order": {"agree": 1, "disagree": 0}, "mean_difference": 0.065, "mean_absolute_difference_as_percent_of_the_mean_size": 1.1, "mean_absolute_difference_in_changes_between_members_as_percent_of_their_mean_size": 2.1}, "RPBE against r²SCAN": {"on_each_member's_sign": {"agree": 2, "disagree": 0}, "on_each_pair's_order": {"agree": 1, "disagree": 0}, "mean_difference": -0.935, "mean_absolute_difference_as_percent_of_the_mean_size": 15.9, "mean_absolute_difference_in_changes_between_members_as_percent_of_their_mean_size": 24.0}, "HSE06 against r²SCAN": {"on_each_member's_sign": {"agree": 2, "disagree": 0}, "on_each_pair's_order": {"agree": 1, "disagree": 0}, "mean_difference": 0.115, "mean_absolute_difference_as_percent_of_the_mean_size": 2.0, "mean_absolute_difference_in_changes_between_members_as_percent_of_their_mean_size": 3.4}}}]}